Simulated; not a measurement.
{"formula": "C7H6F2", "space_group": "P2_1/c", "property": "refractive index and optical absorption", "method": {"name": "r²SCAN+rVV10 by independent particles, moved to HSE06's gap, without excitons, local fields, phonons or spin–orbit coupling", "program": "dft", "known_error": "In our tests on three crystals of molecules or rare-gas atoms the refractive index was 6 to 9% too high, partly because their relaxed cells are denser than the measured ones."}, "notes": ["Local fields, which are strong in a molecule or a molecular ion, would lower the index most along its bonds, and can halve the birefringence.", "The onsets rest on HSE06's gap, which is too narrow in such crystals, and leave out excitons, which lower a real edge and so take back much of that error, or reverse it. In our two tests, that gap lay 0.3 and 0.4 eV above the measured edge of absorption.", "The remaining notes are on the crystal's structure and ground state.", "In a crystal of molecules, the gap in r²SCAN+rVV10 was typically 35 to 45% narrower than by G₀W₀ in our tests."], "values": {"refractive_index_at_long_wavelengths": 1.69, "electronic_permittivity": 2.87, "refractive_index_at_589_nm": 1.73, "refractive_index_at_589_nm_by_polarisation": {"along b": 1.58, "at 25° from a": 1.76, "at 38° from c": 1.84}, "birefringence_at_long_wavelengths": 0.236, "birefringence_at_589_nm": 0.265, "abbe_number": 27, "onset_of_direct_absorption_at_1_per_μm_eV": 5.34, "onset_above_band_gap_eV": 0.03, "onset_of_direct_absorption_at_10_per_μm_eV": 5.5, "direct_absorption_at_589_nm_per_μm": 0, "efficiency_of_an_ideal_solar_cell_0.5_μm_thick_by_direct_absorption_percent": 0.0}, "structure": {"cell": {"a": 5.809, "b": 7.63, "c": 13.051, "beta": 102.72}, "sites": [["C", "4e", -0.0131, 0.0876, 0.1374], ["C", "4e", -0.0003, 0.0433, 0.2422], ["C", "4e", 0.1767, 0.1693, 0.1085], ["C", "4e", 0.1993, 0.084, 0.3184], ["C", "4e", 0.379, 0.2085, 0.1844], ["C", "4e", 0.3888, 0.168, 0.2892], ["C", "4e", 0.4033, 0.7236, 0.1284], ["H", "4e", 0.1468, 0.023, 0.7356], ["H", "4e", 0.1717, 0.5583, 0.4211], ["H", "4e", 0.1683, 0.2038, 0.0273], ["H", "4e", 0.2086, 0.0509, 0.4], ["H", "4e", 0.2683, 0.7065, 0.6588], ["H", "4e", 0.4731, 0.7265, 0.8377], ["F", "4e", 0.2971, 0.5828, 0.0706], ["F", "4e", 0.4764, 0.669, 0.5567]], "relaxed_in": "r²SCAN+rVV10", "starting_structure": "a measured one from the Crystallography Open Database"}, "ground_state": {"method": "r²SCAN+rVV10", "program": "dft", "energy_above_hull_meV_per_atom": 193, "magnetic_order": "none"}, "notes_on_the_results": {"notes": ["Every transition is moved up by 0.78 eV, which makes the least direct gap 5.34 eV, as in HSE06. The band gap in HSE06 is 5.31 eV, and without phonons nothing is absorbed between the two.", "The transition across r²SCAN+rVV10's least direct gap, at Γ, is allowed: its Kane energy 2|p|²/m is 1.29 eV, as a mean over polarisations.", "Some polarisation reaches 1 per μm at 5.34 eV, and at 5.55 eV all of them do, a spread of 0.21 eV. The first polarisation lies at 4° from a and the last nearly perpendicular to the ab plane, 88° apart.", "Up to 12 eV, the mean ε₂, smoothed by 0.1 eV, has a peak of 9.2 at 6.0 eV.", "The remaining notes are on the crystal's structure and ground state.", "Its volume ends 7% smaller than in the measured structure from which it began. The calculation leaves out thermal and zero-point expansion."]}, "run_times": {"this_property": ["HSE06 single point with band energies (60 atoms, 18 k-points, bands at 8 k-points): 15 s on 32 vCPUs (AMD EPYC).", "r²SCAN+rVV10 single point with independent-particle optics (60 atoms, 30 k-points, 236 bands, k·p interpolation between the k-points): 41 s on 16 vCPUs (AMD EPYC).", "r²SCAN+rVV10 single point with independent-particle optics (60 atoms, 30 k-points, 1 k-point for the optics, 96 empty bands): 24 s on 16 vCPUs (AMD EPYC).", "Together these used 25 vCPU-minutes."]}}